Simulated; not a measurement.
{"formula": "Y8CuZn2", "space_group": "C2/m", "property": "electric field gradients and quadrupole couplings", "method": {"name": "r²SCAN", "program": "dft", "known_error": "In our tests on 74 crystals, none a known magnet or with a U, 83 quadrupole couplings lay typically 10% from the measured ones, but small ones can be far off, and in four salts with nearly degenerate d orbitals Fe's Mössbauer splittings were mostly 1.6 to 3 times too large."}, "notes": ["The gradients are for atoms at rest. Vzz is the tensor's principal value of largest size. A coupling is the size of eQVzz/h, for the isotope's tabulated quadrupole moment Q (Stone, IAEA, INDC(NDS)-0833, 2021). A site's number counts its element's sites in the structure's order.", "The gradients are those of the magnetic state, whose order, uneven filling of the orbitals or slight distortion can give a site a gradient or an asymmetry that the structure's symmetry forbids. Where it makes a site's atoms differ, the largest is given. An NQR line leaves out the hyperfine field of that order, which would split it."], "caution": "Some of these results are doubtful; see the notes after them.", "structure": {"cell": {"a": 17.837, "b": 5.123, "c": 6.777, "beta": 106.96}, "sites": [["Y", "4i", 0.0901, 0, 0.4477], ["Y", "4i", 0.1642, 0, 0.9752], ["Y", "4i", 0.2998, 0, 0.6774], ["Y", "4i", 0.4716, 0, 0.2128], ["Cu", "2a", 0, 0, 0], ["Zn", "4i", 0.3159, 0, 0.2732]], "relaxed_in": "r²SCAN", "starting_structure": "a calculated one from the Alexandria database"}, "values": {"sites": {"Y1": {"Vzz_1e21_V_per_m2": 2.54, "asymmetry": 0.21}, "Y2": {"Vzz_1e21_V_per_m2": -4.12, "asymmetry": 0.04}, "Y3": {"Vzz_1e21_V_per_m2": -2.5, "asymmetry": 0.98}, "Y4": {"Vzz_1e21_V_per_m2": 1.98, "asymmetry": 0.18}, "Cu": {"Vzz_1e21_V_per_m2": -0.69, "asymmetry": 0.58, "Vzz_axis": "at 19° to its shortest bond (to Y)", "isotope": "63Cu", "quadrupole_coupling_size_MHz": 3.66, "highest_NQR_line_MHz": 1.93}, "Zn": {"Vzz_1e21_V_per_m2": -4.22, "asymmetry": 0.54, "isotope": "67Zn", "quadrupole_coupling_size_MHz": 12.4, "highest_NQR_line_MHz": 3.55}}}, "ground_state": {"method": "r²SCAN", "program": "dft", "energy_above_hull_meV_per_atom": 53, "magnetic_order": "ferromagnetic", "kind_of_order_is_decided_in_this_method": false}, "notes_on_the_results": {"notes": ["By Löwdin's projections, Cu's d orbitals hold 9.70 electrons, and dxy + dx²−y² − (dxz + dyz)/2 − dz² is −0.01, with z along the axis of Vzz. These counts move charge from anions to cations, so they compare only between sites with like neighbours, and to about 0.03 electron. A positive imbalance makes Vzz more positive, but uneven p orbitals, which aren't counted, often outweigh it.", "At Y1, Y2, Y3, Y4 and Zn, a coarser mesh of k-points may change the gradient by up to a quarter, or by 0.04 × 10²¹ V/m² where it is small.", "Where the asymmetry is near 1, Vzz's sign and axis say little.", "The remaining notes are on the crystal's structure and ground state.", "The magnetic order is undecided, since a rougher run with opposed spins, which are slight within the atomic spheres, ended near or below parallel spins and wasn't followed up. DFT often gives a metal weak moments that the real one lacks, so this one's may not be real."]}, "run_times": {"this_property": ["r²SCAN single point with electric field gradients, 2 runs (11 atoms, spin-polarised): 58 s (320 k-points) and 2.2 min (800 k-points) on 16 vCPUs (AMD EPYC).", "r²SCAN single point (11 atoms, 320 k-points, spin-polarised): 71 s on 16 vCPUs (AMD EPYC).", "Together these used 69 vCPU-minutes."]}}